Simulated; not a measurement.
{"formula": "ScMgB", "space_group": "P-3m1", "property": "plasma frequency and Fermi velocity", "method": {"name": "r²SCAN", "program": "The DFT code and BoltzTraP2 26.3.1", "known_error": "In our tests on 28 metals, its plasma frequencies missed the measured ones by 13% in the median and were mostly too high, most of all in the magnets Fe and FeSn, at 1.7 and 2.6 times the measured."}, "notes": ["BoltzTraP2 interpolated the bands from 1554 irreducible k-points. The sums over the Fermi surface are at 300 K, without spin–orbit coupling. The plasma frequency is Drude's, unscreened. All electrons are taken to have one mean free path λ, which isn't calculated. Correlations that make electrons heavier are left out."], "structure": {"cell": {"a": 3.173, "c": 11.478}, "sites": [["Sc", "2c", 0, 0, 0.149], ["Mg", "2d", "1/3", "2/3", 0.3862], ["B", "2d", "1/3", "2/3", 0.0004]], "relaxed_in": "r²SCAN", "starting_structure": "a calculated one from the Alexandria database"}, "values": {"plasma_frequency_eV": 4.24, "rms_fermi_velocity_1e5_m_per_s": 4.15, "resistivity_times_mean_free_path_1e-16_ohm_m2": 12.3, "lowest_plasma_frequency_eV": 2.9, "highest_plasma_frequency_eV": 4.77, "resistivity_times_mean_free_path_along_best_axis_1e-16_ohm_m2": 9.89, "resistivity_times_mean_free_path_along_worst_axis_1e-16_ohm_m2": 24.5}, "ground_state": {"method": "r²SCAN", "program": "dft", "energy_above_hull_meV_per_atom": 21, "magnetic_order": "none"}, "notes_on_the_results": {"notes": ["The plasma frequency is 4.77 eV in the ab plane and 2.90 along c, with a root mean square of 4.24. On their own k-mesh, these sums have 0.67 states per eV and atom at the Fermi level.", "The resistivity times λ is 9.89 × 10⁻¹⁶ Ω m² in the ab plane and 24.5 along c, with a harmonic mean of 12.3."]}, "run_times": {"this_property": ["r²SCAN single point with band energies, 5 runs (6 atoms, 576 k-points): from 9 s (bands at 216 k-points) to 15 s (bands at 320 k-points) on 4 vCPUs (AMD EPYC), summing to 59 s.", "r²SCAN single point with band energies, 2 runs (6 atoms, 576 k-points): 7 s (bands at 635 k-points) and 12 s (bands at 1,554 k-points) on 16 vCPUs (AMD EPYC).", "BoltzTraP2, band interpolation and Boltzmann transport, 4 runs (6 atoms, 5 bands): from 6 s (100 irreducible k-points) to 19 s (1,554 irreducible k-points) on 4 vCPUs (AMD EPYC), summing to 39 s.", "Together these used 12 vCPU-minutes."]}}